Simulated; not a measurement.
{"step": "Ti(N(CH3)2)4* → Ti(CH3NCH2)(N(CH3)2)3* + H*", "covered_by": "N(CH3)2*, 7 in the cell, or 3.9 a nm²", "face": "C54-TiSi₂(111)", "about": "Part of a network of reactions for the thermal atomic layer deposition of TiSi2 on itself. The slab was cut from the crystal at rev-vdW-DF2's lattice (a = 4.805, b = 8.267, c = 8.541 Å), and is 6.9 Å thick, with its lowest 42% of atoms held and Si outermost. In rev-vdW-DF2 it had the lowest surface energy of 26 endings of 9 low-index faces that aren't polar, each in its smallest cell, at chemical potentials midway between those of the film's equilibria with its two neighbouring solids. In rev-vdW-DF2's tests of this slab with Cl, CO and an adatom, a finer k-mesh than the energies' moved an energy of adsorption by up to 0.01 eV (1.1%), a wider cell (where the site was the same) by 0.006 eV (0.5%), and more held layers by 0.04 eV (3.5%), where the percentages are of those energies' mean size. The film is taken to be this form of the crystal, though it may grow in another, or be amorphous.", "method": "Plane-wave PAW DFT in our DFT code. rev-vdW-DF2 made the structures and vibrations, from starts that learned potentials proposed, and r²SCAN+rVV10, optB88-vdW and RPBE are single points on those structures. optB88-vdW is close kin to rev-vdW-DF2, so their agreement shows little. RPBE has no dispersion, so it binds large fragments too weakly, to the slab and to each other. A star marks what is adsorbed. Energies are electronic, with no zero-point energy unless they say so. PET-MAD ran with D3 dispersion. The slab is Ti32Si64, with its lowest 40 atoms held, in a cell of 1.82 nm² by 30 Å, with a dipole correction. Its k-mesh is 2×2 shifted for structures and 2×2 shifted for energies, which are extrapolated from a Gaussian smearing of 0.2 eV. Each energy had a search for lower electronic states. rev-vdW-DF2's also tested for a magnet, and the other methods have spin only where it found one. In a bond or a structure the slab's atoms are marked (s) and the layer's (l), and z is from the slab's highest atom under the layer alone. Atoms count as bonded within 1.22 times the sum of their covalent radii plus 0.1 Å, and hollows of different stacking aren't told apart. Wavenumbers are with the slab held still, so by the reduced mass the stretch of a bond to one of its atoms is too low, by up to about half where that atom is much the lighter. The layer is held still too, so the stretch of a heavy atom's bond to one of its light atoms can be several times too low. The layer's copies are spectators, and whatever the equation names is added to them. Every structure has that same count, which stay whole on the slab but are arranged anew, and its energy is taken against the layer alone, as its own search arranged it, which needn't be the lowest way. What is added can squeeze the spectators into the rest of a small cell, which can cost more than on a wide face at this coverage. Only a metal atom that is added, bare or in a complex, may bond to spectators, and not if one of its ligands is their like. Any other bond to one counts as another species, and so as another step. Whether such a layer would form, or last at a process's temperature, isn't tested here. Each reactant and product is at its lowest found, in a cell of its own with the whole layer. But Ti(N(CH3)2)4* was sought by landing the free molecule, so a lower form may lie behind a barrier. A path may pass through such a form, and the values still count from the given one.", "the_layer_alone_in_rev-vdW-DF2": {"copies_by_their_bonds": {"N to 1 Si and 1 Ti": 5, "N to 1 Si": 2}}, "search": "The learned potential PET-MAD began 18 scans and 40 guesses with the bonds half made, tried tops in 64 further arrangements of the spectators, and refined the lowest. A further search put DFT's top on the clean face among the spectators. DFT tried only the lowest few paths, and a lower one may exist. Moves between sites, of the spectators too, are taken to be faster than the step.", "known_errors": ["Against 15 barriers of small molecules on Ru, Rh, Ir and NiAl, derived from measurements (three are those of functionals that match molecular beams, one of them RPBE), the mean absolute error was 0.41 eV (46% of the mean size) in rev-vdW-DF2, 0.50 (55%) in r²SCAN+rVV10, 0.35 (39%) in optB88-vdW and 0.16 (18%) in RPBE. On average rev-vdW-DF2 put the 7 from the gas 0.56 eV (77%) too low, the 5 splittings on the surface 0.29 eV (31%) too low and the 3 recombinations 0.28 eV (22%) too high. In rev-vdW-DF2, 29 differences between them of over 0.2 eV (0.87 on average) were 58% off, and 86% had the right sign. So rev-vdW-DF2 missed our pass mark (0.2 eV and 25%, with differences under 50% off and 85% right in sign). RPBE met it. Trends between faces are barely tested. No measured case had a halogen, a precursor or a large ligand, or was on Mo or a silicide.", "In all 26 whole reactions that were checked against tabulated enthalpies (of metal halides, carbonyls and RuO₄), all four methods put the way from the gaseous precursor to the film too far uphill, by a mean 1.6 to 1.9 eV a molecule (47% to 57% of the mean size). Their spread doesn't show this error, and how it's shared among the steps is unknown.", "That check is of clean faces. Among spectators only two values were checked, water's binding among O on Ru and CO's barrier to burning among O on Rh (with 0.44 of a layer, against the measured 0.5), and the mean absolute error was 0.18 eV (20% of the mean size) in rev-vdW-DF2, 0.33 (37%) in r²SCAN+rVV10, 0.18 (21%) in optB88-vdW and 0.27 (30%) in RPBE. These are too few for a pass.", "A lower arrangement may exist. A fragment that is no step's reactant has seldom had such a start.", "Of 161 random states and tops on covered faces, a search twice as long from another seed found one lower by over 0.1 eV for 29 (18%), by 1.12 eV at most, and only a higher one for 25. It found one for 1 of the 2 that had none.", "In 14 random cases with no spin in the narrower cells, VASP's r²SCAN+rVV10 gave the saddles' heights over their two ends within 0.008 eV of this program's on average (1.0% of their mean size), and 0.04 eV at worst."], "outcome": "The top is a saddle that was converged on DFT's forces, with a negative curvature along its mode. DFT relaxations from its two sides gave the structures before and after it. Those could stop at 0.05 eV/Å, so either may be a shelf and no true minimum.", "top_above_the_reactants_eV": {"covered": {"rev-vdW-DF2": 1.6, "r²SCAN+rVV10": 1.67, "optB88-vdW": 1.58, "RPBE": 1.74, "range": "0.16 eV, 10% of their mean size (0.09 eV without RPBE)"}, "clean": {"rev-vdW-DF2": 1.24, "r²SCAN+rVV10": 1.32, "optB88-vdW": 1.25, "RPBE": 1.37}}, "top_above_the_free_molecule_eV": {"covered": {"rev-vdW-DF2": 1.0, "r²SCAN+rVV10": 1.03, "optB88-vdW": 0.72, "RPBE": 2.16, "range": "1.44 eV, 117% of their mean size (0.31 eV without RPBE)", "signs": "agree"}, "clean": {"rev-vdW-DF2": -0.62, "r²SCAN+rVV10": -0.71, "optB88-vdW": -0.73, "RPBE": 1.74}}, "rise_of_the_top_from_the_clean_face_eV": {"rev-vdW-DF2": 1.62, "r²SCAN+rVV10": 1.74, "optB88-vdW": 1.45, "RPBE": 0.42, "range": "1.32 eV, 101% of their mean size (0.29 eV without RPBE)", "signs": "agree"}, "rates": {"about": "By transition-state theory, at kT/h over the highest in free energy of the top and the two sides, with no tunnelling, diffusion or count of equivalent paths. Where two fragments meet, a constant is per site, and is to be multiplied by both coverages. The adsorbate's atoms vibrate harmonically on a rigid slab, with imaginary modes and those under 50 cm⁻¹ raised to that, which understates the entropy of what is loosely bound. They leave out the layer's own vibrations and the entropy of its arrangements. The products apart have no energy here, so no rise to them is counted.", "°C": [200, 300, 400], "forward": {"rev-vdW-DF2_zero_point_change_to_the_top_eV": -0.15, "rev-vdW-DF2_prefactor_over_the_top_at_300_°C_per_s": "1.1e+12", "log10_rate_constant_per_s": {"rev-vdW-DF2": [-3.5, -0.7, 1.2], "r²SCAN+rVV10": [-4.2, -1.4, 0.7], "optB88-vdW": [-3.2, -0.5, 1.4], "RPBE": [-5.0, -2.0, 0.2], "range": [1.8, 1.5, 1.2], "range_without_RPBE": [1.0, 0.9, 0.7]}}, "from_the_gas": {"about": "Of an ideal gas that is trapped at every collision, and then either leaves or takes this step, on 15 sites a nm². It assumes a free way to where the path begins, which may be a ready hole in the layer, so the real chance may be orders of magnitude lower.", "collisions_per_site_and_s_at_10_Pa": [5400.0, 4900.0, 4500.0], "log10_chance_per_collision_if_the_way_in_is_free": {"rev-vdW-DF2": [-16.2, -14.4, -13.0], "r²SCAN+rVV10": [-16.5, -14.6, -13.2], "optB88-vdW": [-13.2, -11.9, -10.9], "RPBE": [-28.6, -24.6, -21.7], "range": [15.4, 12.7, 10.8], "range_without_RPBE": [3.3, 2.7, 2.3]}}}, "in_rev-vdW-DF2": {"apart": {"Ti(N(CH3)2)4*": "it lies clear of the slab"}, "along_the_path": {"before": {"eV_against_the_top_on_the_structures_mesh": -1.57, "parting_C2–H4_Å": 1.11, "bonded": "it lies clear of the slab"}, "top": {"eV_against_the_top_on_the_structures_mesh": 0.0, "parting_C2–H4_Å": 2.24, "bonded": "H to 1 Si"}, "after": {"eV_against_the_top_on_the_structures_mesh": -0.03, "parting_C2–H4_Å": 2.96, "bonded": "H to 1 Si"}}, "at_the_top": {"bonds_to_the_slab_Å": {"H4–Si(s)": [1.6]}, "own_bonds_Å": {"Ti1–N6": 2.04, "C2–N6": 1.33, "N6–C7": 1.47, "Ti1–N15": 1.92, "C11–N15": 1.45, "N15–C16": 1.45, "Ti1–N24": 1.91, "C20–N24": 1.45, "N24–C25": 1.45, "Ti1–N33": 1.91, "C29–N33": 1.45, "N33–C34": 1.45}, "bader_charge_e": -0.33, "bader_charges_e": {"Ti1": 1.93, "C2": 0.47, "N6": -1.21, "C7": 0.31, "C11": 0.35, "N15": -1.12, "C16": 0.34, "C20": 0.34, "N24": -1.12, "C25": 0.36, "C29": 0.33, "N33": -1.13, "C34": 0.36}, "work_function_eV": {"the_layer_alone": 3.21, "with_it": 2.67}, "moment_of_the_cell_μB": 0.37, "wavenumbers_cm-1": "47i 23 36 40 45 52 55 68 70 87 93 106 108 123 127 150 172 179 187 192 195 201 211 223 244 259 269 294 295 300 312 335 351 370 478 516 525 554 574 590 637 738 934 943 943 947 1039 1042 1046 1055 1059 1061 1069 1076 1104 1107 1108 1141 1154 1156 1209 1233 1238 1243 1308 1384 1387 1388 1390 1407 1409 1410 1412 1413 1418 1419 1429 1432 1432 1434 1438 1441 1442 1445 1456 1460 1461 1483 2849 2850 2854 2854 2860 2863 2877 2888 2888 2889 2899 2900 2918 2964 2974 2977 2987 3007 3012 3013 3013 3038 3143", "to_the_nearest_spectators_Å": ["H18–H(l) 2.14", "H30–H(l) 2.22", "H31–H(l) 2.32"], "structure_Å": "Ti1 0.00 0.00 5.81; C2 1.19 1.75 3.59; H3 0.21 2.23 3.47; H4 1.42 1.12 1.45; H5 2.07 2.25 3.19; N6 1.31 0.72 4.42; C7 2.65 0.13 4.48; H8 2.70 -0.64 5.26; H9 2.91 -0.32 3.51; H10 3.40 0.91 4.71; C11 -1.96 -2.29 5.54; H12 -2.32 -2.65 4.55; H13 -2.64 -1.51 5.90; H14 -2.02 -3.15 6.24; N15 -0.60 -1.78 5.45; C16 0.34 -2.81 5.02; H17 1.37 -2.42 4.99; H18 0.10 -3.18 4.01; H19 0.33 -3.68 5.71; C20 1.79 1.09 7.77; H21 1.61 1.90 7.04; H22 1.50 1.47 8.77; H23 2.88 0.89 7.80; N24 1.03 -0.10 7.42; C25 1.25 -1.20 8.33; H26 0.96 -0.93 9.37; H27 2.32 -1.49 8.37; H28 0.66 -2.07 8.03; C29 -2.47 1.18 5.06; H30 -2.24 0.44 4.29; H31 -2.58 2.16 4.55; H32 -3.46 0.92 5.49; N33 -1.44 1.22 6.08; C34 -1.71 2.18 7.13; H35 -1.79 3.21 6.72; H36 -2.67 1.96 7.64; H37 -0.91 2.16 7.88; Si(s) 1.55 1.12 -0.14; H(l) -0.76 -3.69 2.12; H(l) -2.87 1.05 2.26; H(l) -1.77 3.82 3.15"}}, "notes": ["Ti(N(CH3)2)4* is bound differently on the clean face (Ti to 2 Si and 1 Ti; N to 1 Si (×2)), so the two faces' values are of unlike states.", "The two faces' tops are bound in unlike ways, so their difference includes a change of path.", "In RPBE the reactant lies above the free molecule at this structure, so barriers and rates from that state mean little there."], "run_times": ["a search for a fragment's layers with the learned potential PET-MAD (222 atoms): 10,465 s on 16 vCPUs (Intel Xeon).", "anneals by molecular dynamics, and relaxations with a learned potential, and not DFT (159 atoms): 111 s on one shared H100.", "relaxations with a learned potential, and not DFT (159 atoms): 2 s on one shared H100.", "rev-vdW-DF2 relaxation of a slab in our DFT code, 5 runs (159 atoms): 265 to 715 s each on 16 vCPUs (AMD EPYC, Intel Xeon).", "rev-vdW-DF2 single point on a slab in our DFT code, with a search for lower electronic states, 4 runs (159 to 196 atoms): 45 to 494 s each on 16 vCPUs (AMD EPYC).", "a search for a fragment's poses with the learned potential PET-MAD (133 atoms): 2,240 s on 16 vCPUs (AMD EPYC).", "a search for a step's saddles with the learned potential PET-MAD, 3 runs (133 to 196 atoms): 2,415 to 3,412 s each on 16 vCPUs (AMD EPYC, Intel Xeon).", "a search for a fragment's poses among spectators with the learned potential PET-MAD (196 atoms): 2,805 s on 16 vCPUs (Intel Xeon).", "rev-vdW-DF2 search for a saddle and its ends in our DFT code, with the learned potential PET-MAD choosing the steps, 3 runs (196 atoms): 1,772 to 3,793 s each on 16 vCPUs (AMD EPYC, Intel Xeon).", "r²SCAN+rVV10 single point on a slab in our DFT code, with a search for lower electronic states, 2 runs (159 to 196 atoms): 150 to 403 s each on 16 vCPUs (AMD EPYC).", "optB88-vdW single point on a slab in our DFT code, with a search for lower electronic states, 2 runs (159 to 196 atoms): 100 to 466 s each on 16 vCPUs (Intel Xeon).", "RPBE single point on a slab in our DFT code, with a search for lower electronic states, 2 runs (159 to 196 atoms): 39 to 169 s each on 16 vCPUs (AMD EPYC).", "rev-vdW-DF2 force constants of an adsorbate by finite differences in our DFT code, 7 runs (196 atoms): 722 to 2,177 s each on 16 vCPUs (AMD EPYC, Intel Xeon)."]}